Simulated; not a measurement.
{"formula": "VFeRh4Zn2", "space_group": "P4/mmm", "property": "magnetocrystalline anisotropy and orbital moments", "method": {"name": "r²SCAN with spin–orbit coupling, in the projected form, by second variation, summed by tetrahedra", "program": "dft", "known_error": "On 20 ferromagnetic metals in our tests, given their measured structures and orders, it had the measured easy direction for 16 and the anisotropy constant within a factor of two for 10, but another order can reverse its sign. r²SCAN has no unique form for spins that can tilt. On 60 random magnets with small cells, in the DFT code but with smearing, older PAW data and coarser k-meshes, the spin–orbit part in its multicollinear form, which we trust less, differed from the projected form's by a median of 21%, and had the other sign for 6. In the projected form, second variation came within 10% of self-consistent runs for 56 of the 58 of those that had both."}, "notes": ["The anisotropy is for 0 K, and includes the dipolar energy. We haven't tested the orbital moments against measurements.", "The remaining notes are on the crystal's structure and ground state.", "r²SCAN can give a metal moments that are too large, or that the real one lacks, and can choose the wrong order."], "caution": "Some of these results are doubtful; see the notes after them.", "values": {"anisotropy_constant_MJ_per_m3": 0.0025, "anisotropy_energy_meV_per_magnetic_atom": 0.0017, "easy_axis": "c", "direction_is_clear_of_the_k_point_error": false, "spin_magnetisation_T": 0.55, "orbital_moments_μB": {"spins along c": {"V": 0.019, "Fe": 0.059, "Rh": 0.016}, "spins along a": {"V": 0.018, "Fe": 0.061, "Rh": 0.017}}}, "structure": {"cell": {"a": 4.206, "c": 6.015}, "sites": [["V", "1a", 0, 0, 0], ["Fe", "1d", 0.5, 0.5, 0.5], ["Rh", "4i", 0, 0.5, 0.2483], ["Zn", "1b", 0, 0, 0.5], ["Zn", "1c", 0.5, 0.5, 0]], "relaxed_in": "r²SCAN", "starting_structure": "a calculated one from the Open Quantum Materials Database"}, "ground_state": {"method": "r²SCAN", "program": "dft", "energy_above_hull_meV_per_atom": 0, "magnetic_order": "ferromagnetic"}, "notes_on_the_results": {"notes": ["Spin–orbit coupling is added to the collinear state by second variation. In r²SCAN the spin moments within atomic spheres are V 0.16, Fe 3.46, Rh 0.41 μB. The magnetic atoms are taken to be those of Fe.", "The easy axis comes out as c. Spins at right angles to it, along a, cost 0.0017 meV per magnetic atom more, so K = 0.0025 MJ/m³, to within about 0.0213 from the k-points and how they are summed. K is too near its error, so which direction is easier isn't settled.", "In meV per magnetic atom, the energy along a less that along c is made of +0.0251 from spin–orbit coupling in second variation with smearing, −0.0102 from removing the smearing and −0.0133 from the dipolar fields between the atoms (without a sample's shape). Half the change in each element's spin–orbit energy is V +0.0082, Fe −0.0835, Rh +0.0802, Zn +0.0219. That splits what two elements cause together equally between them, and would add up to the first part if second order were exact.", "Orbital moments are means over a site's atoms, projected on orthogonalised (Löwdin) atomic orbitals, in second variation, and positive where parallel to the atom's spin.", "The anisotropy field 2|K|/M would be 0.0115 T and the hardness 0.10, but no field, magnetic hardness or energy product is given as a value, since K's sign isn't settled.", "The elements' parts nearly cancel, so second variation may be far off a self-consistent result.", "The dipolar part is summed over the spin density of the run without spin–orbit coupling. It leaves out each atom's field on itself, taking an atom to be all the points that lie nearest to it.", "In its projected form, r²SCAN sees the spin density only along the direction that is being tested, so a tilt of the spins away from that direction has no exchange field.", "The finest k-mesh has 3,456 points. The directions' energies are summed on it by tetrahedra, which have no smearing but converge more slowly with the k-mesh. The density, the spin and orbital moments and the elements' shares have a Gaussian smearing of 0.1 eV. The PAW data and the cutoff, of 561 eV, are the defaults of the DFT code."]}, "run_times": {"this_property": ["r²SCAN single point (8 atoms, 432 k-points, spin-polarised): 22 s on 4 vCPUs (Intel Xeon).", "NumPy and SciPy, dipolar sum over the spin density: 3 s on 4 vCPUs (Intel Xeon).", "r²SCAN single point with force-theorem magnetic anisotropy, continued from the converged state (8 atoms, 432 k-points, 3,456-point k-mesh for the non-self-consistent bands, spin-polarised): 3.5 min on 4 vCPUs (Intel Xeon).", "Together these used 16 vCPU-minutes."]}}